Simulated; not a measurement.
{"formula": "BaMn4Se8", "space_group": "R-3m", "property": "electric field gradients and quadrupole couplings", "method": {"name": "r²SCAN+rVV10", "program": "dft", "known_error": "In our tests on 74 crystals, none a known magnet or with a U, 83 quadrupole couplings lay typically 10% from the measured ones, but small ones can be far off, and in four salts with nearly degenerate d orbitals Fe's Mössbauer splittings were mostly 1.6 to 3 times too large."}, "notes": ["The gradients are for atoms at rest. Vzz is the tensor's principal value of largest size. A coupling is the size of eQVzz/h, for the isotope's tabulated quadrupole moment Q (Stone, IAEA, INDC(NDS)-0833, 2021). A site's number counts its element's sites in the structure's order.", "The gradients are those of the magnetic state, whose order, uneven filling of the orbitals or slight distortion can give a site a gradient or an asymmetry that the structure's symmetry forbids. Where it makes a site's atoms differ, the largest is given. An NQR line leaves out the hyperfine field of that order, which would split it.", "The remaining notes are on the crystal's structure and ground state.", "Without a U, r²SCAN+rVV10 can turn an insulating sulfide or selenide with moments into a metal, as r²SCAN did GaV₄S₈ in our tests, though most such metals had no gap in HSE06 either.", "r²SCAN+rVV10 can give a metal moments that are too large, or that the real one lacks, and can choose the wrong order."], "caution": "Some of these results are doubtful; see the notes after them.", "values": {"sites": {"Ba": {"Vzz_1e21_V_per_m2": -14.5, "asymmetry": 0.0, "isotope": "137Ba", "quadrupole_coupling_size_MHz": 82.7, "highest_NQR_line_MHz": 41.4}, "Mn1": {"Vzz_1e21_V_per_m2": 0.03}, "Mn2": {"Vzz_1e21_V_per_m2": 0.39, "asymmetry": 0.11, "Vzz_axis": "at 61° to its shortest bond (to Se)", "isotope": "55Mn", "quadrupole_coupling_size_MHz": 3.11, "highest_NQR_line_MHz": 0.93}, "Se1": {"Vzz_1e21_V_per_m2": -3.42, "asymmetry": 0.0}, "Se2": {"Vzz_1e21_V_per_m2": -8.82, "asymmetry": 0.19}}}, "structure": {"cell": {"a": 7.259, "c": 23.353}, "sites": [["Ba", "3a", 0, 0, 0], ["Mn", "3b", 0, 0, 0.5], ["Mn", "9d", 0.5, 0, 0.5], ["Se", "6c", 0, 0, 0.2264], ["Se", "18h", 0.1658, 0.8342, 0.1059]], "relaxed_in": "r²SCAN+rVV10", "starting_structure": "a calculated one from the Alexandria database"}, "ground_state": {"method": "r²SCAN+rVV10", "program": "dft", "energy_above_hull_meV_per_atom": 74, "magnetic_order": "ferromagnetic", "kind_of_order_is_decided_in_this_method": false}, "notes_on_the_results": {"notes": ["At Mn1, a coarser mesh of k-points changes the gradient by 50%.", "By Löwdin's projections, Mn1's d orbitals hold 5.37 electrons, and dxy + dx²−y² − (dxz + dyz)/2 − dz² is +0.01, with z along the axis of Vzz; Mn2's d orbitals hold 5.39 electrons, and dxy + dx²−y² − (dxz + dyz)/2 − dz² is +0.01, with z along the axis of Vzz. These counts move charge from anions to cations, so they compare only between sites with like neighbours, and to about 0.03 electron. A positive imbalance makes Vzz more positive, but uneven p orbitals, which aren't counted, often outweigh it.", "At Ba, Se1 and Se2, a coarser mesh of k-points may change the gradient by up to a quarter, or by 0.04 × 10²¹ V/m² where it is small.", "At Mn1 the asymmetry comes out as 0.00, with Vzz along c, and 55Mn's coupling and highest NQR line as 0.278 and 0.083 MHz. Only Vzz is given as a value, and it shows only that the gradient is near zero, since in a metal so small a one may be mostly the k-mesh's noise.", "The remaining notes are on the crystal's structure and ground state.", "The magnetic order is undecided, since the lowest states are too close to rank with confidence.", "The Mn ions lie on a symmetry axis and, by a rough count from the net moment, may have their d level partly filled. Uniform strains that split it led to no clearly lower state, but no run started from a Jahn–Teller distortion that alternates from ion to ion. So r²SCAN+rVV10 could have missed a gap that needs such a distortion, or an order of the orbitals or charges."]}, "run_times": {"this_property": ["r²SCAN+rVV10 single point with electric field gradients, 2 runs (13 atoms, spin-polarised): 42 s (245 k-points) and 71 s (675 k-points) on 16 vCPUs (AMD EPYC).", "r²SCAN+rVV10 single point (13 atoms, 400 k-points, spin-polarised): 67 s on 16 vCPUs (AMD EPYC).", "Together these used 48 vCPU-minutes."]}}